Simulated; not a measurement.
{"formula": "RaYBr5", "space_group": "C2/c", "property": "electric field gradients and quadrupole couplings", "method": {"name": "r²SCAN+rVV10", "program": "dft", "known_error": "In our tests on 74 crystals, 83 quadrupole couplings of various elements lay typically 10% from the measured ones, and within 25% four times in five, though small ones can be far off."}, "notes": ["The gradients are for atoms at rest. Vzz is the tensor's principal value of largest size. A coupling is the size of eQVzz/h, for the isotope's tabulated quadrupole moment Q (Stone, IAEA, INDC(NDS)-0833, 2021). A site's number counts its element's sites in the structure's order.", "We haven't compared a gradient at Ra with measurement, so the known error doesn't cover it.", "The values leave out spin–orbit coupling.", "The remaining notes are on the crystal's structure and ground state.", "Nearly all the compounds of Ra from which the hull is built are copies of like elements' compounds, so a missing competing phase is likelier than usual.", "The gap of a halide in r²SCAN+rVV10 is typically 25 to 35% too narrow, by our tests."], "caution": "Some of these results are doubtful; see the notes after them.", "structure": {"cell": {"a": 5.956, "b": 20.169, "c": 7.172, "beta": 92.57}, "sites": [["Ra", "4e", 0, 0.1701, 0.25], ["Y", "4e", 0, 0.4231, 0.25], ["Br", "4e", 0, 0.8692, 0.25], ["Br", "8f", 0.008, 0.3131, 0.9966], ["Br", "8f", 0.2457, 0.4713, 0.5919]], "relaxed_in": "r²SCAN+rVV10", "starting_structure": "a guess, made by putting other elements into another crystal's structure, with its cell estimated from like compounds, by learned potentials and a fit to DFT's volumes"}, "values": {"sites": {"Ra": {"Vzz_1e21_V_per_m2": 6.17, "asymmetry": 0.38}, "Y": {"Vzz_1e21_V_per_m2": 4.82, "asymmetry": 0.88}, "Br1": {"Vzz_1e21_V_per_m2": 14.1, "asymmetry": 0.6, "Vzz_axis": "along a", "isotope": "79Br", "quadrupole_coupling_size_MHz": 105, "highest_NQR_line_MHz": 55.6}, "Br2": {"Vzz_1e21_V_per_m2": 7.98, "asymmetry": 0.7, "Vzz_axis": "towards a neighbouring Y", "isotope": "79Br", "quadrupole_coupling_size_MHz": 59.6, "highest_NQR_line_MHz": 32.1}, "Br3": {"Vzz_1e21_V_per_m2": -13.5, "asymmetry": 0.75, "Vzz_axis": "at 77° to its shortest bond (to Y)", "isotope": "79Br", "quadrupole_coupling_size_MHz": 101, "highest_NQR_line_MHz": 54.9}}}, "ground_state": {"method": "r²SCAN+rVV10", "program": "dft", "energy_above_hull_meV_per_atom": 8, "magnetic_order": "none"}, "notes_on_the_results": {"notes": ["By Löwdin's projections, Br1's p orbital along the axis of Vzz holds 1.76 electrons, and the two across it 1.86 each on average; Br2's p orbital along the axis of Vzz holds 1.76 electrons, and the two across it 1.82 each on average; Br3's p orbital along the axis of Vzz holds 1.87 electrons, and the two across it 1.76 each on average. These counts move charge from anions to cations, so they compare only between sites with like neighbours, and to about 0.03 electron. In our tests an imbalance of under 0.2 electron followed the gradient poorly.", "Where the asymmetry is near 1, Vzz's sign and axis say little."]}, "run_times": {"this_property": ["r²SCAN+rVV10 single point with electric field gradients (14 atoms, 108 k-points): 9 s on 16 vCPUs (AMD EPYC).", "r²SCAN+rVV10 single point (14 atoms, 108 k-points): 32 s on 16 vCPUs (Intel Xeon).", "Together these used 11 vCPU-minutes."]}}